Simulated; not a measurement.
{"series": "dissociative adsorption, as the reaction changes (crystal: AlAs; face: (001)-c(4×4)β; cover of the other sites: none; at the two atoms of one dimer (bare As and bare As))", "what_changes": "the reaction", "about": "These values are gathered from the members' own records, and the series may have further members that aren't given here. A pair of members is compared in the methods that have both. The methods disagree on it if two put it in opposite orders, each by more than any stated margin, and it's otherwise too close to tell if one is within that margin. Signs are counted likewise. A percentage is null where the mean size is within the margin. Agreement between methods doesn't show that they're right.", "quantities": [{"quantity": "the barrier from the lowest earlier minimum on the surface to the saddle, in eV", "methods_and_checks": ["Plane-wave PAW DFT on slabs in VASP 6.6.1, with no zero-point terms. A learned potential proposed the structures, r²SCAN+rVV10 converged them, and any other method is a single point on those. This sort of step missed our check against measurements. Against 3 measured activation energies of hydrides' and HCl's sticking on Si(001) and Ge(001), with zero-point terms added and the lowest of our mechanisms for each, r²SCAN+rVV10 was off by 0.33 eV on average (98% of their mean size), and too low in each. On the same structures the error was 0.26 eV (77%) in HSE06-D3(BJ), 0.21 eV (62%) in rev-vdW-DF2, 0.19 eV (57%) in RPBE. An apparent activation energy of sticking is only a rough measure of the saddle's energy from the gas. These checks, and any counts of repeated searches, are from calculations in our DFT code, another code. On our DFT code's structures for 81 cases, VASP's barriers and energies differed from that code's by a mean 0.016 eV in r²SCAN+rVV10 (1.4% of their mean size), by 0.009 eV or less in HSE06-D3(BJ) and RPBE (under 1%), and by 0.031 eV in rev-vdW-DF2 (3%). In the 38 quickest of 64 cases that were repeated whole, r²SCAN+rVV10's values differed by a median 0.013 eV (1%). But three of those searches ended with another path or site, and had values up to fourfold, or 1.5 eV, apart. RPBE has no dispersion term, so can put a state that dispersion binds, as it does a large adsorbed molecule, far too high. The methods' agreement is therefore also counted without it."], "members": [{"member": "Al(CH₃)₃(g) → Al(CH₃)₂* + CH₃*", "note": "In its lowest product a fragment is also bonded to a further atom of the surface, and other members may have missed such a form.", "r²SCAN+rVV10": 1.39, "HSE06-D3(BJ)": 1.38, "rev-vdW-DF2": 1.4, "RPBE": 1.59}, {"member": "AsH₃(g) → AsH₂* + H*", "note": "Its own record lists a doubt. ", "r²SCAN+rVV10": 1.63, "HSE06-D3(BJ)": 1.73, "rev-vdW-DF2": 1.53, "RPBE": 1.57}, {"member": "CBr₄(g) → CBr₃* + Br*", "note": "No path was found."}, {"member": "CCl₄(g) → CCl₃* + Cl*", "note": "No path was found."}, {"member": "GaCl₃(g) → GaCl₂* + Cl*", "r²SCAN+rVV10": 1.63, "HSE06-D3(BJ)": 1.61, "rev-vdW-DF2": 1.48, "RPBE": 1.62}, {"member": "HCl(g) → Cl* + H*", "note": "Its own record lists a doubt. ", "r²SCAN+rVV10": 0.89, "HSE06-D3(BJ)": 0.97, "rev-vdW-DF2": 0.8, "RPBE": 1.01}, {"member": "H₂S(g) → SH* + H*", "note": "Its own record lists a doubt. ", "r²SCAN+rVV10": 1.34, "HSE06-D3(BJ)": 1.41, "rev-vdW-DF2": 1.21, "RPBE": 1.38}, {"member": "In(CH₃)₃(g) → In(CH₃)₂* + CH₃*", "note": "Only a part of the step has a saddle."}, {"member": "PH₂C(CH₃)₃(g) → PHC(CH₃)₃* + H*", "note": "Its own record lists a doubt. ", "r²SCAN+rVV10": 1.88, "HSE06-D3(BJ)": 1.95, "rev-vdW-DF2": 1.77, "RPBE": 1.9}, {"member": "PH₃(g) → PH₂* + H*", "note": "Its own record lists a doubt. ", "r²SCAN+rVV10": 1.9, "HSE06-D3(BJ)": 1.96, "rev-vdW-DF2": 1.8, "RPBE": 1.92}, {"member": "Sb(CH₃)₃(g) → Sb(CH₃)₂* + CH₃*", "note": "No path was found."}, {"member": "SiH₄(g) → SiH₃* + H*", "note": "Its own record lists a doubt. ", "r²SCAN+rVV10": 1.58, "HSE06-D3(BJ)": 1.56, "rev-vdW-DF2": 1.54, "RPBE": 1.62}, {"member": "Si₂H₆(g) → SiH₃* + SiH₃*", "note": "Its own record lists a doubt. ", "r²SCAN+rVV10": 1.78, "HSE06-D3(BJ)": 1.81, "rev-vdW-DF2": 1.69, "RPBE": 1.7}, {"member": "Zn(C₂H₅)₂(g) → ZnC₂H₅* + C₂H₅*", "note": "Its own record lists a doubt.", "r²SCAN+rVV10": 1.47, "HSE06-D3(BJ)": 1.56, "rev-vdW-DF2": 1.48, "RPBE": 1.46}], "agreement": {"margin": 0.03, "all methods but RPBE": {"on_each_member's_sign": {"agree": 10, "disagree": 0}, "on_each_pair's_order": {"agree": 38, "disagree": 1, "too_close_to_tell": 6}}, "all methods": {"on_each_member's_sign": {"agree": 10, "disagree": 0}, "on_each_pair's_order": {"agree": 34, "disagree": 4, "too_close_to_tell": 7}}, "HSE06-D3(BJ) against r²SCAN+rVV10": {"on_each_member's_sign": {"agree": 10, "disagree": 0}, "on_each_pair's_order": {"agree": 41, "disagree": 0, "too_close_to_tell": 4}, "mean_difference": 0.045, "mean_absolute_difference_as_percent_of_the_mean_size": 3.6, "mean_absolute_difference_in_changes_between_members_as_percent_of_their_mean_size": 15.8}, "rev-vdW-DF2 against r²SCAN+rVV10": {"on_each_member's_sign": {"agree": 10, "disagree": 0}, "on_each_pair's_order": {"agree": 40, "disagree": 1, "too_close_to_tell": 4}, "mean_difference": -0.079, "mean_absolute_difference_as_percent_of_the_mean_size": 5.4, "mean_absolute_difference_in_changes_between_members_as_percent_of_their_mean_size": 18.3}, "RPBE against r²SCAN+rVV10": {"on_each_member's_sign": {"agree": 10, "disagree": 0}, "on_each_pair's_order": {"agree": 37, "disagree": 2, "too_close_to_tell": 6}, "mean_difference": 0.028, "mean_absolute_difference_as_percent_of_the_mean_size": 3.9, "mean_absolute_difference_in_changes_between_members_as_percent_of_their_mean_size": 27.2}}}, {"quantity": "the largest rise on the whole way from the reactants to the products, any desorption included, in eV", "methods_and_checks": ["Plane-wave PAW DFT on slabs in VASP 6.6.1, with no zero-point terms. A learned potential proposed the structures, r²SCAN+rVV10 converged them, and any other method is a single point on those. This sort of step missed our check against measurements. Against 3 measured activation energies of hydrides' and HCl's sticking on Si(001) and Ge(001), with zero-point terms added and the lowest of our mechanisms for each, r²SCAN+rVV10 was off by 0.33 eV on average (98% of their mean size), and too low in each. On the same structures the error was 0.26 eV (77%) in HSE06-D3(BJ), 0.21 eV (62%) in rev-vdW-DF2, 0.19 eV (57%) in RPBE. An apparent activation energy of sticking is only a rough measure of the saddle's energy from the gas. These checks, and any counts of repeated searches, are from calculations in our DFT code, another code. On our DFT code's structures for 81 cases, VASP's barriers and energies differed from that code's by a mean 0.016 eV in r²SCAN+rVV10 (1.4% of their mean size), by 0.009 eV or less in HSE06-D3(BJ) and RPBE (under 1%), and by 0.031 eV in rev-vdW-DF2 (3%). In the 38 quickest of 64 cases that were repeated whole, r²SCAN+rVV10's values differed by a median 0.013 eV (1%). But three of those searches ended with another path or site, and had values up to fourfold, or 1.5 eV, apart. RPBE has no dispersion term, so can put a state that dispersion binds, as it does a large adsorbed molecule, far too high. The methods' agreement is therefore also counted without it."], "members": [{"member": "Al(CH₃)₃(g) → Al(CH₃)₂* + CH₃*", "note": "In its lowest product a fragment is also bonded to a further atom of the surface, and other members may have missed such a form.", "r²SCAN+rVV10": 1.39, "HSE06-D3(BJ)": 1.38, "rev-vdW-DF2": 1.4, "RPBE": 1.75}, {"member": "AsH₃(g) → AsH₂* + H*", "note": "Its own record lists a doubt. ", "r²SCAN+rVV10": 1.63, "HSE06-D3(BJ)": 1.73, "rev-vdW-DF2": 1.53, "RPBE": 1.73}, {"member": "CBr₄(g) → CBr₃* + Br*", "note": "No path was found."}, {"member": "CCl₄(g) → CCl₃* + Cl*", "note": "No path was found."}, {"member": "GaCl₃(g) → GaCl₂* + Cl*", "r²SCAN+rVV10": 1.63, "HSE06-D3(BJ)": 1.61, "rev-vdW-DF2": 1.48, "RPBE": 1.62}, {"member": "HCl(g) → Cl* + H*", "note": "Its own record lists a doubt. ", "r²SCAN+rVV10": 0.89, "HSE06-D3(BJ)": 0.97, "rev-vdW-DF2": 0.8, "RPBE": 1.08}, {"member": "H₂S(g) → SH* + H*", "note": "Its own record lists a doubt. ", "r²SCAN+rVV10": 1.34, "HSE06-D3(BJ)": 1.41, "rev-vdW-DF2": 1.21, "RPBE": 1.49}, {"member": "In(CH₃)₃(g) → In(CH₃)₂* + CH₃*", "note": "Only a part of the step has a saddle."}, {"member": "PH₂C(CH₃)₃(g) → PHC(CH₃)₃* + H*", "note": "Its own record lists a doubt. ", "r²SCAN+rVV10": 1.88, "HSE06-D3(BJ)": 1.95, "rev-vdW-DF2": 1.77, "RPBE": 2.07}, {"member": "PH₃(g) → PH₂* + H*", "note": "Its own record lists a doubt. ", "r²SCAN+rVV10": 1.9, "HSE06-D3(BJ)": 1.96, "rev-vdW-DF2": 1.8, "RPBE": 2.06}, {"member": "Sb(CH₃)₃(g) → Sb(CH₃)₂* + CH₃*", "note": "No path was found."}, {"member": "SiH₄(g) → SiH₃* + H*", "note": "Its own record lists a doubt. ", "r²SCAN+rVV10": 1.58, "HSE06-D3(BJ)": 1.56, "rev-vdW-DF2": 1.54, "RPBE": 1.78}, {"member": "Si₂H₆(g) → SiH₃* + SiH₃*", "note": "Its own record lists a doubt. ", "r²SCAN+rVV10": 1.78, "HSE06-D3(BJ)": 1.81, "rev-vdW-DF2": 1.69, "RPBE": 2.04}, {"member": "Zn(C₂H₅)₂(g) → ZnC₂H₅* + C₂H₅*", "note": "Its own record lists a doubt.", "r²SCAN+rVV10": 1.47, "HSE06-D3(BJ)": 1.56, "rev-vdW-DF2": 1.48, "RPBE": 1.87}], "agreement": {"margin": 0.03, "all methods but RPBE": {"on_each_member's_sign": {"agree": 10, "disagree": 0}, "on_each_pair's_order": {"agree": 38, "disagree": 1, "too_close_to_tell": 6}}, "all methods": {"on_each_member's_sign": {"agree": 10, "disagree": 0}, "on_each_pair's_order": {"agree": 32, "disagree": 6, "too_close_to_tell": 7}}, "HSE06-D3(BJ) against r²SCAN+rVV10": {"on_each_member's_sign": {"agree": 10, "disagree": 0}, "on_each_pair's_order": {"agree": 41, "disagree": 0, "too_close_to_tell": 4}, "mean_difference": 0.045, "mean_absolute_difference_as_percent_of_the_mean_size": 3.6, "mean_absolute_difference_in_changes_between_members_as_percent_of_their_mean_size": 15.8}, "rev-vdW-DF2 against r²SCAN+rVV10": {"on_each_member's_sign": {"agree": 10, "disagree": 0}, "on_each_pair's_order": {"agree": 40, "disagree": 1, "too_close_to_tell": 4}, "mean_difference": -0.079, "mean_absolute_difference_as_percent_of_the_mean_size": 5.4, "mean_absolute_difference_in_changes_between_members_as_percent_of_their_mean_size": 18.3}, "RPBE against r²SCAN+rVV10": {"on_each_member's_sign": {"agree": 10, "disagree": 0}, "on_each_pair's_order": {"agree": 33, "disagree": 6, "too_close_to_tell": 6}, "mean_difference": 0.2, "mean_absolute_difference_as_percent_of_the_mean_size": 13.0, "mean_absolute_difference_in_changes_between_members_as_percent_of_their_mean_size": 40.3}}}, {"quantity": "the saddle's energy from the gas, in eV", "methods_and_checks": ["Plane-wave PAW DFT on slabs in VASP 6.6.1, with no zero-point terms. A learned potential proposed the structures, r²SCAN+rVV10 converged them, and any other method is a single point on those. This sort of step missed our check against measurements. Against 3 measured activation energies of hydrides' and HCl's sticking on Si(001) and Ge(001), with zero-point terms added and the lowest of our mechanisms for each, r²SCAN+rVV10 was off by 0.33 eV on average (98% of their mean size), and too low in each. On the same structures the error was 0.26 eV (77%) in HSE06-D3(BJ), 0.21 eV (62%) in rev-vdW-DF2, 0.19 eV (57%) in RPBE. An apparent activation energy of sticking is only a rough measure of the saddle's energy from the gas. These checks, and any counts of repeated searches, are from calculations in our DFT code, another code. On our DFT code's structures for 81 cases, VASP's barriers and energies differed from that code's by a mean 0.016 eV in r²SCAN+rVV10 (1.4% of their mean size), by 0.009 eV or less in HSE06-D3(BJ) and RPBE (under 1%), and by 0.031 eV in rev-vdW-DF2 (3%). In the 38 quickest of 64 cases that were repeated whole, r²SCAN+rVV10's values differed by a median 0.013 eV (1%). But three of those searches ended with another path or site, and had values up to fourfold, or 1.5 eV, apart. RPBE has no dispersion term, so can put a state that dispersion binds, as it does a large adsorbed molecule, far too high. The methods' agreement is therefore also counted without it."], "members": [{"member": "Al(CH₃)₃(g) → Al(CH₃)₂* + CH₃*", "note": "In its lowest product a fragment is also bonded to a further atom of the surface, and other members may have missed such a form.", "r²SCAN+rVV10": 0.75, "HSE06-D3(BJ)": 0.57, "rev-vdW-DF2": 0.82, "RPBE": 1.75}, {"member": "AsH₃(g) → AsH₂* + H*", "note": "Its own record lists a doubt. ", "r²SCAN+rVV10": 1.36, "HSE06-D3(BJ)": 1.3, "rev-vdW-DF2": 1.29, "RPBE": 1.73}, {"member": "CBr₄(g) → CBr₃* + Br*", "note": "No path was found."}, {"member": "CCl₄(g) → CCl₃* + Cl*", "note": "No path was found."}, {"member": "GaCl₃(g) → GaCl₂* + Cl*", "r²SCAN+rVV10": 0.67, "HSE06-D3(BJ)": 0.47, "rev-vdW-DF2": 0.63, "RPBE": 1.56}, {"member": "HCl(g) → Cl* + H*", "note": "Its own record lists a doubt. ", "r²SCAN+rVV10": 0.69, "HSE06-D3(BJ)": 0.73, "rev-vdW-DF2": 0.62, "RPBE": 1.08}, {"member": "H₂S(g) → SH* + H*", "note": "Its own record lists a doubt. ", "r²SCAN+rVV10": 1.11, "HSE06-D3(BJ)": 1.13, "rev-vdW-DF2": 1.01, "RPBE": 1.49}, {"member": "In(CH₃)₃(g) → In(CH₃)₂* + CH₃*", "note": "Only a part of the step has a saddle."}, {"member": "PH₂C(CH₃)₃(g) → PHC(CH₃)₃* + H*", "note": "Its own record lists a doubt. ", "r²SCAN+rVV10": 1.42, "HSE06-D3(BJ)": 1.35, "rev-vdW-DF2": 1.36, "RPBE": 2.07}, {"member": "PH₃(g) → PH₂* + H*", "note": "Its own record lists a doubt. ", "r²SCAN+rVV10": 1.65, "HSE06-D3(BJ)": 1.6, "rev-vdW-DF2": 1.57, "RPBE": 2.06}, {"member": "Sb(CH₃)₃(g) → Sb(CH₃)₂* + CH₃*", "note": "No path was found."}, {"member": "SiH₄(g) → SiH₃* + H*", "note": "Its own record lists a doubt. ", "r²SCAN+rVV10": 1.36, "HSE06-D3(BJ)": 1.23, "rev-vdW-DF2": 1.34, "RPBE": 1.78}, {"member": "Si₂H₆(g) → SiH₃* + SiH₃*", "note": "Its own record lists a doubt. ", "r²SCAN+rVV10": 1.43, "HSE06-D3(BJ)": 1.24, "rev-vdW-DF2": 1.34, "RPBE": 2.04}, {"member": "Zn(C₂H₅)₂(g) → ZnC₂H₅* + C₂H₅*", "note": "Its own record lists a doubt.", "r²SCAN+rVV10": 0.86, "HSE06-D3(BJ)": 0.82, "rev-vdW-DF2": 0.98, "RPBE": 1.87}], "agreement": {"margin": 0.03, "all methods but RPBE": {"on_each_member's_sign": {"agree": 10, "disagree": 0}, "on_each_pair's_order": {"agree": 37, "disagree": 3, "too_close_to_tell": 5}}, "all methods": {"on_each_member's_sign": {"agree": 10, "disagree": 0}, "on_each_pair's_order": {"agree": 29, "disagree": 9, "too_close_to_tell": 7}}, "HSE06-D3(BJ) against r²SCAN+rVV10": {"on_each_member's_sign": {"agree": 10, "disagree": 0}, "on_each_pair's_order": {"agree": 39, "disagree": 2, "too_close_to_tell": 4}, "mean_difference": -0.086, "mean_absolute_difference_as_percent_of_the_mean_size": 8.7, "mean_absolute_difference_in_changes_between_members_as_percent_of_their_mean_size": 24.0}, "rev-vdW-DF2 against r²SCAN+rVV10": {"on_each_member's_sign": {"agree": 10, "disagree": 0}, "on_each_pair's_order": {"agree": 39, "disagree": 0, "too_close_to_tell": 6}, "mean_difference": -0.034, "mean_absolute_difference_as_percent_of_the_mean_size": 6.4, "mean_absolute_difference_in_changes_between_members_as_percent_of_their_mean_size": 18.3}, "RPBE against r²SCAN+rVV10": {"on_each_member's_sign": {"agree": 10, "disagree": 0}, "on_each_pair's_order": {"agree": 33, "disagree": 5, "too_close_to_tell": 7}, "mean_difference": 0.613, "mean_absolute_difference_as_percent_of_the_mean_size": 54.2, "mean_absolute_difference_in_changes_between_members_as_percent_of_their_mean_size": 70.7}}}, {"quantity": "the adsorption energy, in eV", "methods_and_checks": ["Plane-wave PAW DFT on slabs in VASP 6.6.1, with no zero-point terms. A learned potential proposed the structures, r²SCAN+rVV10 converged them, and any other method is a single point on those. This sort of step missed our check against measurements. Against 3 measured activation energies of hydrides' and HCl's sticking on Si(001) and Ge(001), with zero-point terms added and the lowest of our mechanisms for each, r²SCAN+rVV10 was off by 0.33 eV on average (98% of their mean size), and too low in each. On the same structures the error was 0.26 eV (77%) in HSE06-D3(BJ), 0.21 eV (62%) in rev-vdW-DF2, 0.19 eV (57%) in RPBE. An apparent activation energy of sticking is only a rough measure of the saddle's energy from the gas. These checks, and any counts of repeated searches, are from calculations in our DFT code, another code. On our DFT code's structures for 81 cases, VASP's barriers and energies differed from that code's by a mean 0.016 eV in r²SCAN+rVV10 (1.4% of their mean size), by 0.009 eV or less in HSE06-D3(BJ) and RPBE (under 1%), and by 0.031 eV in rev-vdW-DF2 (3%). In the 38 quickest of 64 cases that were repeated whole, r²SCAN+rVV10's values differed by a median 0.013 eV (1%). But three of those searches ended with another path or site, and had values up to fourfold, or 1.5 eV, apart. RPBE has no dispersion term, so can put a state that dispersion binds, as it does a large adsorbed molecule, far too high. The methods' agreement is therefore also counted without it."], "members": [{"member": "Al(CH₃)₃(g) → Al(CH₃)₂* + CH₃*", "note": "In its lowest product a fragment is also bonded to a further atom of the surface, and other members may have missed such a form.", "r²SCAN+rVV10": -0.65, "HSE06-D3(BJ)": -0.81, "rev-vdW-DF2": -0.57, "RPBE": 0.16}, {"member": "AsH₃(g) → AsH₂* + H*", "note": "Its own record lists a doubt. ", "r²SCAN+rVV10": -0.27, "HSE06-D3(BJ)": -0.43, "rev-vdW-DF2": -0.24, "RPBE": 0.16}, {"member": "CBr₄(g) → CBr₃* + Br*", "r²SCAN+rVV10": -0.61, "HSE06-D3(BJ)": -0.81, "rev-vdW-DF2": -0.61, "RPBE": 0.18}, {"member": "CCl₄(g) → CCl₃* + Cl*", "r²SCAN+rVV10": -0.43, "HSE06-D3(BJ)": -0.55, "rev-vdW-DF2": -0.41, "RPBE": 0.22}, {"member": "GaCl₃(g) → GaCl₂* + Cl*", "r²SCAN+rVV10": -0.96, "HSE06-D3(BJ)": -1.14, "rev-vdW-DF2": -0.85, "RPBE": -0.06}, {"member": "HCl(g) → Cl* + H*", "note": "Its own record lists a doubt. ", "r²SCAN+rVV10": -0.2, "HSE06-D3(BJ)": -0.24, "rev-vdW-DF2": -0.18, "RPBE": 0.07}, {"member": "H₂S(g) → SH* + H*", "note": "Its own record lists a doubt. ", "r²SCAN+rVV10": -0.23, "HSE06-D3(BJ)": -0.28, "rev-vdW-DF2": -0.2, "RPBE": 0.11}, {"member": "In(CH₃)₃(g) → In(CH₃)₂* + CH₃*", "note": "Its own record lists a doubt. In its lowest product a fragment is also bonded to a further atom of the surface, and other members may have missed such a form.", "r²SCAN+rVV10": -0.61, "HSE06-D3(BJ)": -0.76, "rev-vdW-DF2": -0.52, "RPBE": 0.22}, {"member": "PH₂C(CH₃)₃(g) → PHC(CH₃)₃* + H*", "note": "Its own record lists a doubt. ", "r²SCAN+rVV10": -0.46, "HSE06-D3(BJ)": -0.6, "rev-vdW-DF2": -0.41, "RPBE": 0.17}, {"member": "PH₃(g) → PH₂* + H*", "note": "Its own record lists a doubt. ", "r²SCAN+rVV10": -0.26, "HSE06-D3(BJ)": -0.36, "rev-vdW-DF2": -0.23, "RPBE": 0.14}, {"member": "Sb(CH₃)₃(g) → Sb(CH₃)₂* + CH₃*", "note": "Its own record lists a doubt.", "r²SCAN+rVV10": -0.5, "HSE06-D3(BJ)": -0.77, "rev-vdW-DF2": -0.48, "RPBE": 0.23}, {"member": "SiH₄(g) → SiH₃* + H*", "note": "Its own record lists a doubt. ", "r²SCAN+rVV10": -0.22, "HSE06-D3(BJ)": -0.33, "rev-vdW-DF2": -0.2, "RPBE": 0.16}, {"member": "Si₂H₆(g) → SiH₃* + SiH₃*", "note": "Its own record lists a doubt. ", "r²SCAN+rVV10": -0.35, "HSE06-D3(BJ)": -0.57, "rev-vdW-DF2": -0.34, "RPBE": 0.34}, {"member": "Zn(C₂H₅)₂(g) → ZnC₂H₅* + C₂H₅*", "note": "Its own record lists a doubt.", "r²SCAN+rVV10": -0.61, "HSE06-D3(BJ)": -0.74, "rev-vdW-DF2": -0.5, "RPBE": 0.41}], "agreement": {"margin": 0.03, "all methods but RPBE": {"on_each_member's_sign": {"agree": 14, "disagree": 0}, "on_each_pair's_order": {"agree": 76, "disagree": 1, "too_close_to_tell": 14}}, "all methods": {"on_each_member's_sign": {"agree": 1, "disagree": 13}, "on_each_pair's_order": {"agree": 23, "disagree": 45, "too_close_to_tell": 23}}, "HSE06-D3(BJ) against r²SCAN+rVV10": {"on_each_member's_sign": {"agree": 14, "disagree": 0}, "on_each_pair's_order": {"agree": 76, "disagree": 0, "too_close_to_tell": 15}, "mean_difference": -0.145, "mean_absolute_difference_as_percent_of_the_mean_size": 31.9, "mean_absolute_difference_in_changes_between_members_as_percent_of_their_mean_size": 28.9}, "rev-vdW-DF2 against r²SCAN+rVV10": {"on_each_member's_sign": {"agree": 14, "disagree": 0}, "on_each_pair's_order": {"agree": 79, "disagree": 1, "too_close_to_tell": 11}, "mean_difference": 0.0443, "mean_absolute_difference_as_percent_of_the_mean_size": 9.7, "mean_absolute_difference_in_changes_between_members_as_percent_of_their_mean_size": 16.6}, "RPBE against r²SCAN+rVV10": {"on_each_member's_sign": {"agree": 1, "disagree": 13}, "on_each_pair's_order": {"agree": 25, "disagree": 41, "too_close_to_tell": 25}, "mean_difference": 0.634, "mean_absolute_difference_as_percent_of_the_mean_size": 139.5, "mean_absolute_difference_in_changes_between_members_as_percent_of_their_mean_size": 110.2}}}, {"quantity": "the reaction energy, in eV", "methods_and_checks": ["Plane-wave PAW DFT on slabs in VASP 6.6.1, with no zero-point terms. A learned potential proposed the structures, r²SCAN+rVV10 converged them, and any other method is a single point on those. This sort of step missed our check against measurements. Against 3 measured activation energies of hydrides' and HCl's sticking on Si(001) and Ge(001), with zero-point terms added and the lowest of our mechanisms for each, r²SCAN+rVV10 was off by 0.33 eV on average (98% of their mean size), and too low in each. On the same structures the error was 0.26 eV (77%) in HSE06-D3(BJ), 0.21 eV (62%) in rev-vdW-DF2, 0.19 eV (57%) in RPBE. An apparent activation energy of sticking is only a rough measure of the saddle's energy from the gas. These checks, and any counts of repeated searches, are from calculations in our DFT code, another code. On our DFT code's structures for 81 cases, VASP's barriers and energies differed from that code's by a mean 0.016 eV in r²SCAN+rVV10 (1.4% of their mean size), by 0.009 eV or less in HSE06-D3(BJ) and RPBE (under 1%), and by 0.031 eV in rev-vdW-DF2 (3%). In the 38 quickest of 64 cases that were repeated whole, r²SCAN+rVV10's values differed by a median 0.013 eV (1%). But three of those searches ended with another path or site, and had values up to fourfold, or 1.5 eV, apart. RPBE has no dispersion term, so can put a state that dispersion binds, as it does a large adsorbed molecule, far too high. The methods' agreement is therefore also counted without it."], "members": [{"member": "Al(CH₃)₃(g) → Al(CH₃)₂* + CH₃*", "note": "In its lowest product a fragment is also bonded to a further atom of the surface, and other members may have missed such a form.", "r²SCAN+rVV10": -1.23, "HSE06-D3(BJ)": -1.5, "rev-vdW-DF2": -1.02, "RPBE": 0.01}, {"member": "AsH₃(g) → AsH₂* + H*", "note": "Its own record lists a doubt. ", "r²SCAN+rVV10": -0.51, "HSE06-D3(BJ)": -0.72, "rev-vdW-DF2": -0.41, "RPBE": 0.09}, {"member": "CBr₄(g) → CBr₃* + Br*", "r²SCAN+rVV10": -1.18, "HSE06-D3(BJ)": -1.52, "rev-vdW-DF2": -1.13, "RPBE": 0.11}, {"member": "CCl₄(g) → CCl₃* + Cl*", "r²SCAN+rVV10": -0.91, "HSE06-D3(BJ)": -1.1, "rev-vdW-DF2": -0.85, "RPBE": 0.2}, {"member": "GaCl₃(g) → GaCl₂* + Cl*", "r²SCAN+rVV10": -0.68, "HSE06-D3(BJ)": -0.95, "rev-vdW-DF2": -0.63, "RPBE": 0.39}, {"member": "HCl(g) → Cl* + H*", "note": "Its own record lists a doubt. ", "r²SCAN+rVV10": -0.29, "HSE06-D3(BJ)": -0.34, "rev-vdW-DF2": -0.25, "RPBE": 0.17}, {"member": "H₂S(g) → SH* + H*", "note": "Its own record lists a doubt. ", "r²SCAN+rVV10": -0.27, "HSE06-D3(BJ)": -0.39, "rev-vdW-DF2": -0.22, "RPBE": 0.23}, {"member": "In(CH₃)₃(g) → In(CH₃)₂* + CH₃*", "note": "Its own record lists a doubt. In its lowest product a fragment is also bonded to a further atom of the surface, and other members may have missed such a form.", "r²SCAN+rVV10": -1.68, "HSE06-D3(BJ)": -1.95, "rev-vdW-DF2": -1.43, "RPBE": -0.3}, {"member": "PH₂C(CH₃)₃(g) → PHC(CH₃)₃* + H*", "note": "Its own record lists a doubt. ", "r²SCAN+rVV10": -0.54, "HSE06-D3(BJ)": -0.78, "rev-vdW-DF2": -0.43, "RPBE": 0.47}, {"member": "PH₃(g) → PH₂* + H*", "note": "Its own record lists a doubt. ", "r²SCAN+rVV10": -0.29, "HSE06-D3(BJ)": -0.48, "rev-vdW-DF2": -0.22, "RPBE": 0.29}, {"member": "Sb(CH₃)₃(g) → Sb(CH₃)₂* + CH₃*", "note": "Its own record lists a doubt.", "r²SCAN+rVV10": -0.86, "HSE06-D3(BJ)": -1.23, "rev-vdW-DF2": -0.76, "RPBE": 0.2}, {"member": "SiH₄(g) → SiH₃* + H*", "note": "Its own record lists a doubt. ", "r²SCAN+rVV10": -0.38, "HSE06-D3(BJ)": -0.6, "rev-vdW-DF2": -0.27, "RPBE": 0.25}, {"member": "Si₂H₆(g) → SiH₃* + SiH₃*", "note": "Its own record lists a doubt. ", "r²SCAN+rVV10": -0.51, "HSE06-D3(BJ)": -0.84, "rev-vdW-DF2": -0.41, "RPBE": 0.41}, {"member": "Zn(C₂H₅)₂(g) → ZnC₂H₅* + C₂H₅*", "note": "Its own record lists a doubt.", "r²SCAN+rVV10": -1.63, "HSE06-D3(BJ)": -1.86, "rev-vdW-DF2": -1.31, "RPBE": -0.27}], "agreement": {"margin": 0.03, "all methods but RPBE": {"on_each_member's_sign": {"agree": 14, "disagree": 0}, "on_each_pair's_order": {"agree": 82, "disagree": 2, "too_close_to_tell": 7}}, "all methods": {"on_each_member's_sign": {"agree": 2, "disagree": 11, "too_close_to_tell": 1}, "on_each_pair's_order": {"agree": 59, "disagree": 23, "too_close_to_tell": 9}}, "HSE06-D3(BJ) against r²SCAN+rVV10": {"on_each_member's_sign": {"agree": 14, "disagree": 0}, "on_each_pair's_order": {"agree": 83, "disagree": 1, "too_close_to_tell": 7}, "mean_difference": -0.236, "mean_absolute_difference_as_percent_of_the_mean_size": 30.1, "mean_absolute_difference_in_changes_between_members_as_percent_of_their_mean_size": 17.6}, "rev-vdW-DF2 against r²SCAN+rVV10": {"on_each_member's_sign": {"agree": 14, "disagree": 0}, "on_each_pair's_order": {"agree": 83, "disagree": 1, "too_close_to_tell": 7}, "mean_difference": 0.116, "mean_absolute_difference_as_percent_of_the_mean_size": 14.8, "mean_absolute_difference_in_changes_between_members_as_percent_of_their_mean_size": 16.0}, "RPBE against r²SCAN+rVV10": {"on_each_member's_sign": {"agree": 2, "disagree": 11, "too_close_to_tell": 1}, "on_each_pair's_order": {"agree": 60, "disagree": 16, "too_close_to_tell": 15}, "mean_difference": 0.944, "mean_absolute_difference_as_percent_of_the_mean_size": 120.5, "mean_absolute_difference_in_changes_between_members_as_percent_of_their_mean_size": 69.9}}}]}